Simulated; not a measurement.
{"step": "Al(CH3)2Cl* → Al(CH3)2* + Cl*", "covered_by": "Ir*, 16 in the cell, or 15.6 a nm²", "face": "IrAl(110)", "about": "Part of a network of reactions for the thermal atomic layer deposition of IrAl on itself. The slab was cut from the crystal at rev-vdW-DF2's lattice (a = 3.006 Å), and is 6.5 Å thick, with its lowest 50% of atoms held and Al and Ir outermost. In rev-vdW-DF2 it had the lowest surface energy, by only 1 to 3%, of 8 endings of 5 low-index faces that aren't polar, each in its smallest cell, at chemical potentials midway between those of the film's equilibria with its two neighbouring solids. In rev-vdW-DF2's tests of this slab with Cl, CO and an adatom, a finer k-mesh than the energies' moved an energy of adsorption by up to 0.04 eV (2.2%), a wider cell (where the site was the same) by 0.02 eV (1.0%), and more held layers by 0.08 eV (4.1%), where the percentages are of those energies' mean size.", "method": "Plane-wave PAW DFT in our DFT code. rev-vdW-DF2 made the structures and vibrations, from starts that learned potentials proposed, and r²SCAN+rVV10, optB88-vdW and RPBE are single points on those structures. optB88-vdW is close kin to rev-vdW-DF2, so their agreement shows little. RPBE has no dispersion, so it binds large fragments too weakly, to the slab and to each other. A star marks what is adsorbed. Energies are electronic, with no zero-point energy unless they say so. PET-MAD ran with D3 dispersion. The slab is Al32Ir32, with its lowest 32 atoms held, in a cell of 1.02 nm² by 27.5 Å, with a dipole correction. Its k-mesh is 2×2 shifted for structures and 3×3 for energies, which are extrapolated from a Gaussian smearing of 0.2 eV. Each energy had a search for lower electronic states. rev-vdW-DF2's also tested for a magnet, and the other methods have spin only where it found one. In a bond or a structure the slab's atoms are marked (s) and the layer's (l), and z is from the slab's highest atom under the layer alone. Atoms count as bonded within 1.22 times the sum of their covalent radii plus 0.1 Å, and hollows of different stacking aren't told apart. Wavenumbers are with the slab held still, so by the reduced mass the stretch of a bond to one of its atoms is too low, by up to about half where that atom is much the lighter. The layer is held still too, so the stretch of a heavy atom's bond to one of its light atoms can be several times too low. The layer serves as the surface. Its atoms stay near their places in the lowest arrangement found in which all touch the slab, and none of the slab's moves by over about 1.8 Å. Each energy is taken against that layer alone. Whatever the equation names is added to the whole layer. Whether such a layer would form, or last at a process's temperature, isn't tested here. Each reactant and product is at its lowest found, in a cell of its own with the whole layer.", "the_layer_alone_in_rev-vdW-DF2": {"copies_by_their_bonds": {"Ir to 1 Al and 2 Ir": 4, "Ir to 2 Al and 2 Ir": 4, "Ir to 2 Al and 1 Ir": 4, "Ir to 1 Al and 1 Ir": 4}, "contacts_of_bonding_length_between_copies": {"Ir–Ir": 44}}, "search": "The learned potential PET-MAD began 18 scans and 40 guesses with the bonds half made, and refined the lowest. Another search began from a low pose of Al(CH3)2Cl* that DFT had relaxed, and DFT also tried pulling that apart. DFT tried only the lowest few paths, and a lower one may exist. Moves between sites are taken to be faster than the step.", "known_errors": ["Against 15 barriers of small molecules on Ru, Rh, Ir and NiAl, derived from measurements (three are those of functionals that match molecular beams, one of them RPBE), the mean absolute error was 0.41 eV (46% of the mean size) in rev-vdW-DF2, 0.50 (55%) in r²SCAN+rVV10, 0.35 (39%) in optB88-vdW and 0.16 (18%) in RPBE. On average rev-vdW-DF2 put the 7 from the gas 0.56 eV (77%) too low, the 5 splittings on the surface 0.29 eV (31%) too low and the 3 recombinations 0.28 eV (22%) too high. In rev-vdW-DF2, 29 differences between them of over 0.2 eV (0.87 on average) were 58% off, and 86% had the right sign. So rev-vdW-DF2 missed our pass mark (0.2 eV and 25%, with differences under 50% off and 85% right in sign). RPBE met it. Trends between faces are barely tested. No measured case had a halogen, a precursor or a large ligand, or was on Mo or a silicide.", "In all 26 whole reactions that were checked against tabulated enthalpies (of metal halides, carbonyls and RuO₄), all four methods put the way from the gaseous precursor to the film too far uphill, by a mean 1.6 to 1.9 eV a molecule (47% to 57% of the mean size). Their spread doesn't show this error, and how it's shared among the steps is unknown.", "That check is of clean faces. Among spectators only two values were checked, water's binding among O on Ru and CO's barrier to burning among O on Rh (with 0.44 of a layer, against the measured 0.5), and the mean absolute error was 0.18 eV (20% of the mean size) in rev-vdW-DF2, 0.33 (37%) in r²SCAN+rVV10, 0.18 (21%) in optB88-vdW and 0.27 (30%) in RPBE. These are too few for a pass.", "A lower arrangement may exist. A fragment that is no step's reactant has seldom had such a start.", "Of 161 random states and tops on covered faces, a search twice as long from another seed found one lower by over 0.1 eV for 29 (18%), by 1.12 eV at most, and only a higher one for 25. It found one for 1 of the 2 that had none.", "In 14 random cases with no spin in the narrower cells, VASP's r²SCAN+rVV10 gave the saddles' heights over their two ends within 0.008 eV of this program's on average (1.0% of their mean size), and 0.04 eV at worst."], "outcome": "The top is a saddle that was converged on DFT's forces, with a negative curvature along its mode. DFT relaxations from its two sides gave the structures before and after it. Those could stop at 0.05 eV/Å, so either may be a shelf and no true minimum.", "top_above_the_reactants_eV": {"covered": {"rev-vdW-DF2": 0.42, "r²SCAN+rVV10": 0.6, "optB88-vdW": 0.33, "RPBE": 0.27, "range": "0.33 eV, 81% of their mean size (0.27 eV without RPBE)"}, "clean": {"r²SCAN+rVV10": 0.5, "optB88-vdW": 0.56, "RPBE": 0.47}}, "top_above_the_free_molecule_eV": {"covered": {"rev-vdW-DF2": -2.05, "r²SCAN+rVV10": -2.27, "optB88-vdW": -2.08, "RPBE": -0.86, "signs": "agree"}, "clean": {"r²SCAN+rVV10": -1.7, "optB88-vdW": -1.31, "RPBE": -0.4}}, "rise_of_the_top_from_the_clean_face_eV": {"r²SCAN+rVV10": -0.57, "optB88-vdW": -0.77, "RPBE": -0.46, "signs": "agree"}, "rates": {"about": "By transition-state theory, at kT/h over the highest in free energy of the top and the two sides, with no tunnelling, diffusion or count of equivalent paths. Where two fragments meet, a constant is per site, and is to be multiplied by both coverages. The adsorbate's atoms vibrate harmonically on a rigid slab, with imaginary modes and those under 50 cm⁻¹ raised to that, which understates the entropy of what is loosely bound. They leave out the layer's own vibrations and the entropy of its arrangements. The products apart have no energy here, so no rise to them is counted.", "°C": [200, 300, 400], "forward": {"rev-vdW-DF2_zero_point_change_to_the_top_eV": 0.01, "rev-vdW-DF2_prefactor_over_the_top_at_300_°C_per_s": "6.0e+12", "log10_rate_constant_per_s": {"rev-vdW-DF2": [8.2, 9.0, 9.6], "r²SCAN+rVV10": [6.2, 7.4, 8.2], "optB88-vdW": [9.1, 9.8, 10.3], "RPBE": [9.8, 10.3, 10.7], "range": [3.6, 2.9, 2.5], "range_without_RPBE": [2.9, 2.4, 2.1]}}, "from_the_gas": {"about": "Of an ideal gas that is trapped at every collision, and then either leaves or takes this step, on 15 sites a nm².", "collisions_per_site_and_s_at_10_Pa": [8400.0, 7600.0, 7000.0], "log10_chance_per_collision": {"rev-vdW-DF2": [0.0, 0.0, 0.0], "r²SCAN+rVV10": [0.0, 0.0, 0.0], "optB88-vdW": [0.0, 0.0, 0.0], "RPBE": [0.0, 0.0, -0.2], "range": [0.0, 0.0, 0.2], "range_without_RPBE": [0.0, 0.0, 0.0]}}}, "in_rev-vdW-DF2": {"apart": {"Al(CH3)2Cl*": "Al to 2 Ir; C to 1 Ir; H to 1 Ir; Cl to 1 Ir", "Al(CH3)2*": "Al to 3 Ir; C to 1 Ir"}, "along_the_path": {"before": {"eV_against_the_top_on_the_structures_mesh": 0.0, "parting_Al1–Cl10_Å": 2.35, "bonded": "Al to 2 Ir; C to 1 Ir; Cl to 1 Ir"}, "top": {"eV_against_the_top_on_the_structures_mesh": 0.0, "parting_Al1–Cl10_Å": 2.44, "bonded": "Al to 3 Ir; C to 1 Ir; Cl to 1 Ir"}, "after": {"eV_against_the_top_on_the_structures_mesh": -0.38, "parting_Al1–Cl10_Å": 3.24, "bonded": "Al to 4 Ir; C to 1 Ir; Cl to 2 Ir"}}, "at_the_top": {"bonds_to_the_slab_Å": {"Al1–Ir(l)": [2.46, 2.56, 3.08], "C2–Ir(l)": [2.14], "Cl10–Ir(l)": [2.38]}, "own_bonds_Å": {"Al1–C2": 2.5, "Al1–C6": 1.95, "Al1–Cl10": 2.44}, "bader_charge_e": 0.7, "bader_charges_e": {"Al1": 2.14, "C2": -0.26, "C6": -0.71, "Cl10": -0.57}, "work_function_eV": {"the_layer_alone": 5.6, "with_it": 5.13}, "wavenumbers_cm-1": "24i 72 81 95 117 124 151 161 182 198 240 271 459 639 659 665 739 776 1171 1214 1381 1393 1396 1421 2893 2935 2963 3008 3017 3019", "structure_Å": "Al1 0.00 0.00 4.11; C2 -0.27 2.42 4.69; H3 0.72 2.39 5.16; H4 -0.98 1.81 5.28; H5 -0.65 3.45 4.74; C6 0.97 -0.52 5.72; H7 2.00 -0.13 5.70; H8 1.03 -1.62 5.76; H9 0.47 -0.17 6.63; Cl10 -2.32 -0.61 4.58; Ir(l) 2.16 -0.82 2.07; Ir(l) -0.48 -0.64 1.78; Ir(l) -0.20 2.05 2.58; Ir(l) -3.08 -0.90 2.34"}}, "notes": ["On the clean face, the Al–Cl distance is already 3.08 Å in the minimum before the saddle, which is past what counts as a bond."], "doubts": ["Some of these results are doubtful; see the notes after them."], "notes_on_the_results": {"doubts": ["In rev-vdW-DF2 2 of 5 starts of Al(CH3)2Cl* didn't stay as they were. The lowest of those became Al(CH3)Cl* + CH3*, 0.02 eV above the given state, which may be short-lived.", "On PET-MAD 15 of 112 starts of Al(CH3)2Cl* broke up, so it may split as it lands. Its state is only the lowest that stayed whole.", "In rev-vdW-DF2 2 of 6 starts of Al(CH3)2* didn't stay as they were. The lowest of those became Al(CH3)* + CH3*, 0.53 eV below the given state, which may be short-lived."]}, "run_times": ["a search for a fragment's layers with the learned potential PET-MAD (84 atoms): 1,103 s on 16 vCPUs (AMD EPYC).", "anneals by molecular dynamics, and relaxations with a learned potential, and not DFT (80 atoms): 140 s on one shared H100.", "relaxations with a learned potential, and not DFT (80 atoms): 1 s on one shared H100.", "rev-vdW-DF2 relaxation of a slab in our DFT code, 3 runs (80 atoms): 93 to 182 s each on 16 vCPUs (AMD EPYC).", "rev-vdW-DF2 single point on a slab in our DFT code, with a search for lower electronic states, 4 runs (80 to 90 atoms): 33 to 814 s each on 16 vCPUs (AMD EPYC, Intel Xeon).", "a search for a fragment's poses with the learned potential PET-MAD (90 atoms): 1,104 s on 16 vCPUs (Intel Xeon).", "a search for a step's saddles with the learned potential PET-MAD, 2 runs (90 atoms): 770 to 887 s each on 16 vCPUs (AMD EPYC).", "rev-vdW-DF2 search for a saddle and its ends in our DFT code, with the learned potential PET-MAD choosing the steps, 3 runs (90 atoms): 372 to 2,116 s each on 16 vCPUs (AMD EPYC, Intel Xeon).", "r²SCAN+rVV10 single point on a slab in our DFT code, with a search for lower electronic states, 2 runs (80 to 90 atoms): 164 to 196 s each on 16 vCPUs (AMD EPYC, Intel Xeon).", "optB88-vdW single point on a slab in our DFT code, with a search for lower electronic states, 2 runs (80 to 90 atoms): 52 to 67 s each on 16 vCPUs (AMD EPYC, Intel Xeon).", "RPBE single point on a slab in our DFT code, with a search for lower electronic states, 2 runs (80 to 90 atoms): 40 to 55 s each on 16 vCPUs (AMD EPYC, Intel Xeon).", "rev-vdW-DF2 force constants of an adsorbate by finite differences in our DFT code, 2 runs (90 atoms): 521 to 997 s each on 16 vCPUs (AMD EPYC, Intel Xeon)."]}